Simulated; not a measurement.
{"material": "amorphous Ta₇₁Y₂₉ oxide", "nominal_atomic_percent": {"O": 68.85, "Ta": 22.12, "Y": 9.03}, "how_its_cells_were_made": "The learned potential PET-MAD-S 1.6 cooled 6 melts of about 100 atoms (starting temperature 4300 to 4500 K) at 95 to 98 K/ps, with its pressure corrected to DFT's, to 45% of their starting temperature, and then to 300 K in a few ps. VASP, in r²SCAN+rVV10 without spin, then relaxed each glass's atoms and volume at 0 K. Springs kept the hot anions from pairing. So fast a quench leaves more disorder than a real glass has, and the composition may really crystallise or unmix.", "cell": "Number 6 of 6. One cell's values scatter about the glass's.", "atoms_in_the_cell": {"O": 66, "Ta": 21, "Y": 9}, "structure": {"method": "A learned potential's quench, last relaxed in r²SCAN+rVV10 by our DFT code.", "cubic_cell_side_angstrom": 11.168, "positions_angstrom": {"O": [[8.67, 5.28, 1.19], [8.24, 10.63, 9.05], [3.09, 7.27, 5.41], [3.18, 7.68, 10.99], [5.87, 9.39, 8.78], [10.37, 1.3, 4.88], [9.56, 2.43, 10.17], [1.45, 10.8, 4.36], [10.08, 4.69, 3.77], [7.97, 2.96, 4.12], [1.49, 3.84, 0.73], [10.83, 3.68, 6.59], [2.62, 9.7, 2.4], [4.85, 9.84, 0.12], [9.82, 5.16, 9.89], [3.66, 7.73, 3.15], [9.57, 7.86, 8.1], [10.12, 2.87, 1.93], [5.67, 6.48, 5.35], [10.97, 6.39, 1.93], [4.04, 10.81, 4.08], [6.19, 7.57, 2.19], [1.01, 6.23, 7.97], [6.62, 10.85, 2.98], [2.7, 5.22, 9.55], [1.68, 4.96, 4.74], [1.16, 8.61, 8.66], [4.13, 4.19, 4.94], [11.1, 6.61, 5.93], [5.42, 1.92, 4.18], [0.71, 6.81, 10.75], [1.04, 0.78, 1.86], [10.41, 0.84, 7.48], [0.97, 8.1, 3.85], [1.81, 1.04, 6.65], [8.27, 6.54, 5.52], [8.56, 8.19, 3.51], [0.18, 9.09, 1.11], [2.85, 9.62, 6.24], [10.97, 9.55, 6.21], [9.01, 7.77, 11.04], [2.32, 10.53, 10.83], [2.32, 2.32, 3.61], [7.39, 0.69, 5.86], [2.36, 5.62, 2.5], [3.75, 7.69, 8.52], [4.93, 5.13, 2.95], [5.2, 10.61, 6.47], [6.74, 7.22, 7.72], [8.06, 2.06, 8.24], [10.68, 11.15, 10.31], [6.13, 7.28, 10.55], [3.67, 10.92, 8.78], [4.57, 1.83, 7.17], [7.33, 5.45, 3.43], [5.66, 1.01, 10.1], [5.97, 8.95, 4.64], [3.89, 0.87, 1.48], [2.59, 4.06, 7.12], [6.8, 3.45, 2.05], [7.1, 4.32, 10.31], [4.45, 4.39, 0.47], [3.09, 2.1, 10.15], [8.31, 4.57, 7.56], [6.44, 3.88, 5.83], [5.26, 4.95, 7.77]], "Ta": [[4.43, 3.71, 6.75], [0.96, 4.91, 6.48], [0.27, 0.22, 5.82], [2.64, 0.66, 2.96], [4.8, 8.4, 10.02], [6.04, 3.71, 3.83], [0.72, 10.69, 0.5], [6.04, 0.14, 4.63], [4.02, 0.53, 10.74], [2.94, 3.87, 10.81], [11.15, 7.98, 7.3], [3.44, 0.12, 7.03], [2.5, 8.95, 4.32], [2.07, 7.04, 9.44], [10.03, 6.33, 0.25], [8.8, 3.88, 2.61], [3.43, 5.85, 3.98], [8.53, 3.87, 9.36], [9.51, 0.85, 9.1], [7.04, 5.73, 6.64], [6.98, 7.37, 3.9]], "Y": [[7.86, 8.39, 9.3], [8.83, 2.5, 6.06], [10.17, 6.89, 3.97], [1.72, 7.58, 1.6], [4.91, 8.23, 6.61], [6.29, 5.47, 1.05], [6.42, 0.44, 8.12], [0.83, 3.82, 2.79], [5.02, 9.45, 2.31]]}}, "density": {"method": "The volume that VASP's r²SCAN+rVV10 gave after the learned potential's quench.", "known_error": "It was 4% from the measured density (root mean square) in 45 oxide glasses and dense films.", "g_per_cm3": 6.74}, "thermal_conductivity": {"method": "Calculated by the harmonic theory of Allen and Feldman, in r²SCAN+rVV10 without spin, by our plane-wave PAW DFT code. That relaxed the cell's atoms again at its volume, to 0.003 eV/Å, and found its force constants by perturbation theory, at 500 eV and Γ. They were interpolated to 4×4×4 wavevectors, with the long-ranged forces of the Born charges. A mode's diffusivity sums its couplings to the others by the heat flux, and we gave that sum's delta function a Gaussian's standard deviation of 1.1 meV, which is four spacings of the lower half of the modes. The modes have Bose–Einstein statistics, and the structure is frozen at every temperature. Anharmonicity, the long free paths of sound waves, any electrons' heat and a film's interfaces are left out.", "known_error": "It usually reads low, and it failed its check on films. For about 55 bulk oxide glasses at room temperature, it gave a median 0.8 of the measured value, and 0.65 to 1.1 for eight in ten. About a quarter of those were measured as diffusivities, which we multiplied by our own heat capacities. For 19 oxide and nitride films the median was 0.8 too, but that range was 0.5 to 1.6, and it predicted the changes between one laboratory's films no better than assuming none. In–Zn and In–Ga–Zn oxides read 0.45 to 0.75, and no oxide of Hf or Zr could be checked. Other temperatures are nearly unchecked, and the cold values can be much lower still, as Si₃N₄'s was at 100 K.", "at_300_k_w_per_m_k": 0.622, "along_x_y_and_z_at_300_k_w_per_m_k": [0.662, 0.602, 0.601], "by_temperature_w_per_m_k": {"100 K": 0.336, "150 K": 0.447, "200 K": 0.524, "250 K": 0.581, "300 K": 0.622, "400 K": 0.675, "500 K": 0.706, "600 K": 0.724}}, "dielectric_response": {"method": "Perturbation theory in r²SCAN+rVV10 by our DFT code, on a shifted 2×2×2 mesh, with the ions' part from the harmonic modes at Γ. One soft mode can dominate that part in a cell.", "known_error": "These weren't themselves checked against measurements. In 356 oxide cells both constants were a median 2% above those of a method in VASP, whose static constant erred by about 25% against measured oxides. That one was 1.6 to 1.8 times too high for five of nine films with much La or Zr, and only 0.4 to 0.6 of the four highest measured constants, those of Nb₂O₅, SrTa₂O₆, LaLuO₃ and a bismuth borate.", "electronic_dielectric_constant": 3.82, "static_dielectric_constant": 14.8, "mean_born_charges_e": {"O": -2.26, "Ta": 5.36, "Y": 4.03}}, "run_times": ["r²SCAN+rVV10 relaxation, perturbation theory with a field and Allen–Feldman sums in our DFT code (96 atoms): 627 s on 16 vCPUs (AMD EPYC)."]}